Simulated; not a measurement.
{"formula": "Nd2Fe2O3Se2", "space_group": "I4/mmm", "property": "Bader charges", "method": {"name": "r²SCAN, with Bader's analysis of the density", "program": "our DFT code", "known_error": "In our tests on ten compounds of lanthanides with 4f in the core, our DFT code's charge on the lanthanide was 0.03 to 0.08 e higher than VASP's, and no other element's differed by more."}, "notes": ["A Bader charge is not an oxidation state: in a salt it's usually smaller, and in an alloy it also counts how the atoms share the space.", "Our own script averages the atoms' charges, and gives any maximum of the density on a bond between two like atoms of a non-metal or metalloid to those atoms.", "The remaining notes are on the crystal's structure and ground state.", "Nd is calculated as trivalent, with its 4f electrons held in the core, so their moment and levels are left out. Its PAW file is pslibrary's, regenerated with an added f projector that was set by agreement with VASP.", "r²SCAN can choose the wrong magnetic order, or give one to a crystal that really has none.", "r²SCAN puts the magnetic metals Cr, Fe and Co too low in energy beside many of their compounds, so this crystal's energy above the hull may be too high."], "caution": "The crystal's structure or ground state is in some doubt; see the notes after the results.", "structure": {"cell": {"a": 4.021, "c": 18.731}, "sites": [["Nd", "4e", 0, 0, 0.1863], ["Fe", "4c", 0, 0.5, 0], ["O", "2a", 0, 0, 0], ["O", "4d", 0, 0.5, 0.25], ["Se", "4e", 0, 0, 0.403]], "relaxed_in": "r²SCAN", "starting_structure": "a calculated one from the Materials Project"}, "values": {"mean_charges_e": {"Nd": 2.12, "Fe": 1.14, "O": -1.37, "Se": -1.21}, "mean_basin_volumes_Å3": {"Nd": 17.6, "Fe": 10.6, "O": 12.8, "Se": 28.2}}, "ground_state": {"method": "r²SCAN", "program": "our DFT code", "energy_above_hull_meV_per_atom": 47, "magnetic_order_without_4f_moments": "antiferromagnetic"}, "notes_on_the_results": {"notes": ["The remaining notes are on the crystal's structure and ground state.", "Without a U, the gap in r²SCAN of a compound with moments on an open d shell can be several times too narrow."]}, "run_times": {"this_property": ["Our DFT code, r²SCAN single point with Bader charges (36 atoms, 98 k-points, spin-polarised): 68 s on 16 vCPUs (AMD EPYC)."]}}